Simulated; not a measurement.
{"formula": "KZn(HPO4)(H2PO4)·H2O", "space_group": "P-1", "property": "orbital make-up of the electronic states", "method": {"name": "r²SCAN, with Löwdin's projections of the states", "program": "our DFT code", "known_error": "In our tests on 61 crystals, our DFT code and VASP agreed within 0.05 eV on a centre and 1 point on a share nine times in ten, but another choice of orbitals often changes a share by 10 to 60% of itself, and typically moves a centre by 0.1 eV, or by 0.3 for an early metal's d and 0.7 for a metal's p."}, "notes": ["Our DFT code projects the states on free atoms' orbitals, made orthogonal by Löwdin's method, and our own script averages over energy, so counts and shares are approximate.", "A shell's centre is the mean energy of the middle 80% of its filled states, over all its element's atoms, and its marks are the means around their 10% and 90% points. Its count includes its share of the bonds, so a formally empty shell has one too.", "What a shell has below the lowest energy that is counted, as in the 2s bands of N, O and F, is left out, so its count can be short.", "In our tests against measurement (in arXiv:1505.05245 and arXiv:2007.11150), r²SCAN put the d states of Zn and Cd 1.6 to 3.2 eV too high.", "Energies are from the valence-band top, and states are counted down to −12 eV, or −17 for K 3p and Zn 3d. A shell may have gaps between its marks, so its centre is a mean and needn't be a level. Weight in a distant band can pull a mark far out, and the centre too.", "The shares of the highest filled and the lowest empty state are means over any states that are degenerate with them. Those within 0.3 eV can differ, since a flatter band nearby can outweigh that state.", "The remaining notes are on the crystal's structure and ground state.", "The gap in r²SCAN is typically 20 to 30% too narrow, by our tests."], "caution": "Some of these results are doubtful; see the notes after them.", "values": {"filled_shells": {"K 3p": {"electrons_per_atom": 6.0, "centre_eV": -11.11, "lower_mark_eV": -11.2, "upper_mark_eV": -11.0}, "Zn 3d": {"electrons_per_atom": 9.9, "centre_eV": -3.77, "lower_mark_eV": -5.5, "upper_mark_eV": -1.6}, "H 1s": {"electrons_per_atom": 0.4, "centre_eV": -7.05, "lower_mark_eV": -9.1, "upper_mark_eV": -3.9}, "P 3p": {"electrons_per_atom": 1.1, "centre_eV": -5.25, "lower_mark_eV": -7.7, "upper_mark_eV": -2.5}, "O 2p": {"electrons_per_atom": 5.1, "centre_eV": -3.06, "lower_mark_eV": -7.2, "upper_mark_eV": -0.6}}, "shares_within_0.3_eV_of_the_valence_band_top_percent": {"O 2p": 92, "Zn 3d": 7, "the rest": 1}, "shares_within_0.3_eV_of_the_conduction_band_bottom_percent": {"H 1s": 9, "O 2p": 4, "P 3p": 1, "the rest": 86}, "shares_of_the_highest_filled_state_percent": {"O 2p": 92, "Zn 3d": 7, "the rest": 1}, "shares_of_the_lowest_empty_state_percent": {"H 1s": 9, "O 2p": 3, "P 3p": 1, "the rest": 87}}, "structure": {"cell": {"a": 7.576, "b": 7.809, "c": 7.928, "alpha": 64.64, "beta": 84.81, "gamma": 72.64}, "sites": [["K", "2i", 0.1374, 0.2776, 0.2202], ["Zn", "2i", 0.2595, 0.7321, 0.03], ["H", "2i", 0.1429, 0.7861, 0.4314], ["H", "2i", 0.2034, 0.4209, 0.5703], ["H", "2i", 0.4436, 0.8323, 0.2748], ["H", "2i", 0.4729, 0.7977, 0.542], ["H", "2i", 0.4576, 0.0203, 0.7318], ["P", "2i", 0.0804, 0.1792, 0.7405], ["P", "2i", 0.3799, 0.5488, 0.7452], ["O", "2i", 0.0298, 0.6993, 0.1578], ["O", "2i", 0.0479, 0.9007, 0.3351], ["O", "2i", 0.1615, 0.3122, 0.5608], ["O", "2i", 0.2359, 0.0036, 0.86], ["O", "2i", 0.2594, 0.5655, 0.9068], ["O", "2i", 0.2623, 0.585, 0.5807], ["O", "2i", 0.436, 0.932, 0.3218], ["O", "2i", 0.4747, 0.6546, 0.1865], ["O", "2i", 0.4843, 0.7133, 0.6812]], "relaxed_in": "r²SCAN", "starting_structure": "a measured one from the Crystallography Open Database"}, "ground_state": {"method": "r²SCAN", "program": "our DFT code", "energy_above_hull_meV_per_atom": 0, "magnetic_order": "none"}, "notes_on_the_results": {"notes": ["The highest energy at which K 3p holds most of the states is −11.00 eV, and the next band begins 1.60 eV above that.", "The rest of the states lies in shells that aren't named, such as most elements' outer s, or in no orbital, as between the atoms. At the conduction-band bottom it is so large that the named shells are a poor description. Most metals' empty p shells aren't projected on, so their neighbours' counts and shares take in part of that weight.", "The remaining notes are on the crystal's structure and ground state.", "Learned potentials relaxed some other structures of this formula and put them higher, and DFT didn't calculate them, so one may still be lower."]}, "run_times": {"this_property": ["Our DFT code, r²SCAN single point with density of states (36 atoms, 4×4×4 k-mesh, 8×8×8 k-mesh for the density of states): 80 s on 16 vCPUs (AMD EPYC)."]}}